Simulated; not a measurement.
{"formula": "KSnPS4", "space_group": "P2_1/c", "property": "point defect", "of": {"defect": "interstitial S"}, "method": {"name": "DD-RSH-CAM supercell at one k-point, with the atoms held where r²SCAN left them after a search in PBEsol, and corrected for its size", "program": "VASP 6.6.1, with our DFT code for the band gap and the permittivities, and pydefect 0.10.1 for the correction", "known_error": "This sort of defect wasn't checked systematically, but donors' levels deeper than 0.1 eV were 0.4 eV from measured ones on average, and anion vacancies' 0.2 eV."}, "notes": ["Charges from +2 to −2 were calculated, in a supercell of 56 atoms whose images lie 11.1 Å apart. There, at one mean-value k-point, away from Γ, VASP relaxed 16 defect structures with PBEsol, and then, with r²SCAN, the best at each charge that the defect held. A relaxation stops, often at its first step in the second functional, once it is predicted to gain under 4 meV more in the first or 8 meV in the second, and that gain is counted. One that runs out of steps may have up to 50 meV left. The size correction (after Kumagai and Oba) uses a static permittivity of 7 to 31 by axis.", "VASP then ran DD-RSH-CAM on six of the defect's structures and on the perfect cell, with the atoms held. Those are the states that were stable in r²SCAN or might become so, and the hybrid hasn't tested any other charge. The valence-band top is the perfect cell's highest level, moved by r²SCAN's step from its k-point to the true top, and the gap of 3.1 eV is DD-RSH-CAM's by our DFT code. These values leave out spin–orbit coupling, which narrows the ground state's gap by 0.02 eV. DD-RSH-CAM's share of exact exchange falls from 100% at short range to 20% at long range, which is the inverse of the crystal's electronic permittivity, and is half way between at 0.4 Å.", "Only its likeliest places were calculated, so a lower one may have been missed. Only the nearest neighbours are listed, so longer bonds may be left out.", "The remaining notes are on the crystal's structure and ground state.", "The gap in r²SCAN is typically 20 to 30% too narrow, by our tests."], "caution": "Some of these results are doubtful; see the notes after them.", "values": {"host_band_gap_eV": 3.11, "stable_charges": null, "transition_levels": [{"charges": "+2/0", "above_valence_band_eV": null, "below_conduction_band_eV": null}, {"charges": "0/-2", "above_valence_band_eV": 2.31, "below_conduction_band_eV": 0.8}]}, "structure": {"cell": {"a": 6.928, "b": 12.227, "c": 11.417, "beta": 128.96}, "sites": [["K", "4e", 0.1074, 0.1049, 0.3716], ["Sn", "4e", 0.299, 0.6285, 0.6148], ["P", "4e", 0.3437, 0.1621, 0.1336], ["S", "4e", 0.1293, 0.2354, 0.6458], ["S", "4e", 0.127, 0.0833, 0.9276], ["S", "4e", 0.3886, 0.75, 0.8494], ["S", "4e", 0.4911, 0.5466, 0.1963]], "relaxed_in": "r²SCAN", "starting_structure": "a measured one from the Crystallography Open Database"}, "ground_state": {"method": "r²SCAN", "program": "our DFT code", "energy_above_hull_meV_per_atom": 0, "magnetic_order": "none"}, "notes_on_the_results": {"notes": ["The study in r²SCAN has these doubts. At a charge of +2, but for the move of the valence-band top to HSE06's, holes are bound hardly more deeply than in the perfect crystal, if at all, and may lie on the host. So that charge isn't counted. Whether a charge more positive than 0 is stable isn't known, since that turns on an energy that this method can't give. The hybrid ran only on its structures, so a level beside a charge of +2 isn't settled here either.", "As the Fermi level rises through the gap, the defect's charge seems to go from +2 to 0, then −2. (+2/0) isn't settled, and came out 0.70 eV above the valence-band top and 2.41 eV below the conduction-band bottom. It takes more than one electron at once (negative U), and there the charge +1 lies 0.12 eV higher. (0/−2) lies 2.31 eV above the valence-band top and 0.80 eV below the conduction-band bottom. It takes more than one electron at once (negative U), and there the charge −1 lies 0.57 eV higher.", "Counting from the valence-band top, the study from r²SCAN's energies, in HSE06's gap of 2.6 eV, has (+2/0) at 0.40 eV; (0/−2) at 1.85 eV. That puts (+2/0) 2.15 eV and (0/−2) 0.71 eV below HSE06's conduction-band bottom. Not all of that study's levels are settled.", "At a charge of −2, it has 1 P at 2.29 Å, 2 Sn at 2.69 Å and 1 K at 3.20 Å. At a charge of 0, it has 1 S at 2.03 Å, and one S atom has moved 0.9 Å away from it. At a charge of +2, it has 1 S at 2.04 Å, and one S atom has moved 0.7 Å towards it.", "At a charge of +2 and −2 at least one starting structure didn't settle, or rearranged the whole cell, and is left out.", "The remaining notes are on the crystal's structure and ground state.", "Its volume ends 8% larger than in the measured structure from which it began, which is beyond the usual error."]}, "run_times": {"this_property": ["Our DFT code, r²SCAN DFPT permittivity and Born charges with their ground state (28 atoms, 24 k-points, further k-points of its own for the field's response): 5 s on one H100 GPU.", "Our DFT code, RPA@r²SCAN dielectric matrix at one q-point with its ground state (28 atoms, 2 k-points, 3,137 empty bands, 100 eV screening cutoff): 11 min on 16 vCPUs (Intel Xeon).", "Our DFT code, DD-RSH-CAM single point (28 atoms, 12 k-points): 2.9 min on 32 vCPUs (Intel Xeon).", "Our DFT code, DD-RSH-CAM's screened stand-in single point with band energies (28 atoms, 12 k-points, bands at 1 k-point): 2.9 min on 32 vCPUs (Intel Xeon).", "Our DFT code, r²SCAN single point (28 atoms, 12 k-points): 18 s on 4 vCPUs (Intel Xeon 6975P-C).", "Our DFT code, HSE06 single point with band energies (28 atoms, 12 k-points, bands at 1 k-point): 3.4 min on 32 vCPUs (Intel Xeon).", "Our DFT code, r²SCAN single point with band energies (28 atoms, 45 k-points, bands at 4 k-points): 25 s on 4 vCPUs (AMD EPYC 9R45).", "Our DFT code, r²SCAN DFPT Γ-point phonons, permittivity and Born charges with their ground state (28 atoms, 24 k-points, further k-points of its own for the field's response): 8 s on one H100 GPU.", "Our DFT code, r²SCAN DFPT Γ-point phonons with their ground state (28 atoms, 84 k-points): 4.1 min on 16 vCPUs (AMD EPYC).", "pydefect, finite-size charge corrections, 33 runs: 2 to 7 s each on 4 vCPUs, summing to 1.7 min.", "Its runs, timed or not, include those on the perfect crystal, and the semilocal search for the defect's structures."]}}